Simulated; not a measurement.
{"formula": "Ca2Ni2Ge2N", "space_group": "C2/m", "property": "optical response and colour of a metal", "method": {"name": "r²SCAN", "program": "dft", "known_error": "In our tests on 21 metals, its reflectance near 633 nm missed the measured one by 4 percentage points in the median, but by 19 to 28 in copper, TiN and AuAl₂, and in an earlier test by 38 in VN."}, "notes": ["The spectrum is that of independent particles, without local fields or spin–orbit coupling. The free electrons' damping isn't calculated, but taken as 0.1 eV. The transitions between bands are smeared by 0.1 eV, and their lifetimes, which would smooth peaks and dips, are left out.", "A reflectance is a flat surface's at normal incidence, and the colour is that of its mirror reflection in daylight. They and ε are means over polarisations. The film is free-standing and has that mean ε, and the sunlight is AM1.5G. The sphere is far smaller than the wavelength, and a value for a range is a mean over photon energy.", "The lowest plasmon is taken as the first energy at which ε₁ rises through zero with an ε₂ under 2, or under 5 if that zero is sharp. The strongest peak of energy loss can lie far higher. Over 8 eV ε₁ often grazes zero, so the plasmon can be many eV wide, and another zero could have counted. Its energy hasn't been tested against measurement."], "values": {"unscreened_plasma_energy_of_free_electrons_eV": 3.85, "least_unscreened_plasma_energy_over_polarisations_eV": 2.28, "polarisation_of_plasmon_and_onset": "in the direction in which the crystal conducts best", "lowest_plasmon_eV": 14.47, "interband_onset_eV": null, "reflectance_percent": {"450 nm": 42, "550 nm": 47, "633 nm": 49, "650 nm": 50}, "permittivity_at_633_nm": {"ε1": 0.02, "ε2": 9.8}, "interband_ε2": {"0.5 eV": 45, "0.75 eV": 35, "1 eV": 26, "1.25 eV": 17, "1.5 eV": 13, "2 eV": 9.8, "3 eV": 8.9, "5 eV": 5.8}, "colour_CIELAB": {"L*": 74, "a*": 2, "b*": 5, "C*": 5}, "sunlight_absorbed_by_an_opaque_piece_percent": 46, "daylight_through_a_10_nm_film_percent": 41, "width_of_hyperbolic_range_eV": 0.0, "absorption_of_a_small_sphere_in_water_um2_per_um3": {"400 to 700 nm": 23, "700 to 1350 nm": 6.9}, "mean_interband_ε2_from_800_to_2500_nm": 26}, "structure": {"cell": {"a": 11.234, "b": 3.896, "c": 6.963, "beta": 131.14}, "sites": [["Ca", "4i", 0.4394, 0, 0.7175], ["Ni", "4i", 0.1939, 0, 0.0982], ["Ge", "4i", 0.1559, 0, 0.7136], ["N", "2a", 0, 0, 0]], "relaxed_in": "r²SCAN", "starting_structure": "a guess, made by putting other elements into a structure that a learned potential had relaxed, and scaling its cell"}, "ground_state": {"method": "r²SCAN", "program": "dft", "energy_above_hull_meV_per_atom": 78, "magnetic_order": "none"}, "notes_on_the_results": {"notes": ["The free electrons' plasma energy is 3.85 eV (4.6 nearly perpendicular to the bc plane, 4.2 along b and 2.3 at 10° from c). The plasmon is given for light polarised in the direction in which the crystal conducts best. That polarisation's ε₁ first rises through zero at 3.16 eV, but with an ε₂ of 8.0 that is too damped to count as a plasmon. The lowest zero that is sharp, or has little loss, is the plasmon at 14.47 eV.", "For light polarised in the direction in which the crystal conducts best, the ε₂ of the transitions between bands is already over 1 at 0.3 eV, the lowest energy that is looked at, so no onset is given. A clear window, in which it stays under 1 just above the plasmon, is looked for only where the plasmon lies under 5 eV.", "At 633 nm, by axis, ε is −5.6 + 11i at 25° from a, −4.7 + 9.2i along b and 10 + 9.5i at 16° from c. Depending on the polarisation, the reflectance runs from 37 to 57%, a contrast of 20 points.", "The absorption of a small sphere of it in water has no strong, clear peak between 0.5 and 5 eV, but rises to 66 μm² per μm³ by 5 eV. The sphere's plasmon needs ε₁ near −3.5 and a small ε₂.", "From 0.84 eV to 7.03 eV, ε₁ is negative for one polarisation and positive for another, and that is the widest of several such stretches. But to count as hyperbolic it has to be larger in size than ε₂ in both, and no such range is 0.05 eV wide. Within that stretch it comes nearest at 1.61 eV, where ε is −11 + 13i at 25° from a and 7.0 + 8.1i at 16° from c."]}, "run_times": {"this_property": ["r²SCAN single point with independent-particle optics (7 atoms, 540 k-points, 101 bands, k·p interpolation between the k-points): 1.8 min on 4 vCPUs (AMD EPYC)."]}}